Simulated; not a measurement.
{"formula": "CuAsS2", "space_group": "Pnma", "property": "Seebeck coefficient against doping and temperature", "of": {"carriers": "electrons"}, "method": {"name": "Boltzmann equation at a constant relaxation time, on HSE06's bands with spin–orbit coupling, as our own script fitted them to its levels and r²SCAN's", "program": "The DFT code and BoltzTraP2 26.3.1", "known_error": "In our tests on 16 doped crystals with gaps under 1 eV in r²SCAN, it missed 66 measured coefficients by 20 μV/K in the median, and nine in ten by under 70."}, "notes": ["BoltzTraP2 interpolated the bands from 506 k-points that symmetry leaves distinct, and misses further points near the edges by about 2 meV.", "Each mass is that of one parabolic band with as many electrons and the same conductivity or Seebeck coefficient. Those are of the electrons alone, and count the undoped crystal's own among them.", "While one sign of carrier conducts, the coefficient depends on how the relaxation time changes with energy, and not on its length. The second set of values has scattering in proportion to the density of states, which in doped crystals missed measurements by more, nearly always falling short, and sometimes had the wrong sign.", "The highest power factor is sought among the dopings of 10¹⁷ to 10²¹ per cm³ that give the coefficient the carriers' own sign, and leave the Fermi level within 0.5 eV of the gap.", "Doping only moves the Fermi level in the static crystal's bands, which is crude at 10²¹ per cm³. Phonon drag and polarons are left out, and whether the crystal can be so doped or so heated isn't calculated.", "The remaining notes are on the crystal's structure and ground state.", "r²SCAN+rVV10 puts Cu's and Ag's filled d levels too high, so such a compound's gap is typically 0.6 to 1.1 eV too narrow, and can close."], "caution": "Some of these results are doubtful; see the notes after them.", "values": {"net_doping_per_cm3": [1e+18, 1e+19, 1e+20, 1e+21], "seebeck_coefficient_microvolt_per_K": {"300 K": [-592, -395, -204, -32], "600 K": [-655, -456, -258, -60], "900 K": [-649, -483, -284, -79]}, "seebeck_coefficient_with_scattering_by_density_of_states_microvolt_per_K": {"300 K": [-541, -346, -179, -47], "600 K": [-655, -458, -266, -82], "900 K": [-676, -500, -303, -102]}, "seebeck_coefficient_by_axis_microvolt_per_K": {"a": {"300 K": [-569, -372, -181, -10], "600 K": [-627, -428, -230, -21], "900 K": [-463, -448, -251, -37]}, "b": {"300 K": [-595, -398, -207, -33], "600 K": [-657, -459, -261, -62], "900 K": [-662, -486, -287, -81]}, "c": {"300 K": [-549, -351, -155, -1], "600 K": [-602, -403, -205, -3], "900 K": [-406, -426, -229, -18]}}, "conductivity_over_relaxation_time_1e18_per_ohm_m_s": {"300 K": [0.064, 0.64, 6.2, 55], "600 K": [0.06, 0.6, 6.0, 55], "900 K": [0.062, 0.58, 5.7, 54]}, "conductivity_over_relaxation_time_by_axis_1e18_per_ohm_m_s": {"a": {"300 K": [0.011, 0.11, 1.0, 5.6], "600 K": [0.0086, 0.085, 0.82, 5.0], "900 K": [0.0085, 0.071, 0.69, 4.4]}, "b": {"300 K": [0.17, 1.7, 17, 160], "600 K": [0.17, 1.7, 17, 160], "900 K": [0.18, 1.6, 16, 150]}, "c": {"300 K": [0.0057, 0.056, 0.49, 1.6], "600 K": [0.0036, 0.036, 0.33, 1.4], "900 K": [0.0033, 0.027, 0.25, 1.3]}}, "undoped_seebeck_coefficient_microvolt_per_K": {"600 K": -556, "900 K": -405}, "undoped_seebeck_coefficient_with_scattering_by_density_of_states_microvolt_per_K": {"600 K": -574, "900 K": -556}, "undoped_seebeck_coefficient_by_axis_microvolt_per_K": {"a": {"600 K": 391, "900 K": 368}, "b": {"600 K": -727, "900 K": -540}, "c": {"600 K": 460, "900 K": 445}}, "undoped_conductivity_over_relaxation_time_1e18_per_ohm_m_s": {"600 K": 0.00027, "900 K": 0.019}, "undoped_conductivity_over_relaxation_time_by_axis_1e18_per_ohm_m_s": {"a": {"600 K": 8.2e-05, "900 K": 0.0057}, "b": {"600 K": 0.00068, "900 K": 0.049}, "c": {"600 K": 3.8e-05, "900 K": 0.0025}}, "undoped_carriers_of_each_sign_per_cm3": {"600 K": 3300000000000000.0, "900 K": 2.5e+17}, "fermi_level_above_the_conduction_band_bottom_eV": {"300 K": [-0.11, -0.05, 0.02, 0.19], "600 K": [-0.28, -0.16, -0.03, 0.2], "900 K": [-0.45, -0.27, -0.09, 0.2]}, "conductivity_mass_in_electron_masses": {"300 K": [0.44, 0.44, 0.45, 0.51], "600 K": [0.47, 0.47, 0.47, 0.51], "900 K": [0.49, 0.49, 0.49, 0.53]}, "seebeck_mass_in_electron_masses": {"300 K": [2.1, 2.1, 2.1, 1.1], "600 K": [1.7, 1.7, 1.7, 1.0], "900 K": [1.4, 1.4, 1.4, 0.92]}, "highest_power_factor_over_relaxation_time_1e10_W_per_m_K2_s": {"300 K": 28, "600 K": 47, "900 K": 60}, "doping_at_that_power_factor_per_cm3": {"300 K": 2e+20, "600 K": 3e+20, "900 K": 3e+20}, "seebeck_coefficient_at_that_power_factor_microvolt_per_K": {"300 K": -162, "600 K": -179, "900 K": -183}, "gap_of_these_bands_eV": 1.15}, "structure": {"cell": {"a": 5.885, "b": 3.595, "c": 14.305}, "sites": [["Cu", "4c", 0.2448, 0.25, 0.1765], ["As", "4c", 0.2477, 0.25, 0.9298], ["S", "4c", 0.1208, 0.25, 0.5969], ["S", "4c", 0.3635, 0.25, 0.3265]], "relaxed_in": "r²SCAN+rVV10", "starting_structure": "a calculated one from the Alexandria database"}, "ground_state": {"method": "r²SCAN+rVV10", "program": "dft", "energy_above_hull_meV_per_atom": 47, "magnetic_order": "none"}, "notes_on_the_results": {"notes": ["The bands are r²SCAN's, corrected by a fit to HSE06's own levels at 38 k-points. Near the edges the fit misses a point that is left out of it by about 8 meV, on average.", "The bands have a gap of 1.15 eV, against a gap of 0.49 eV in r²SCAN with spin–orbit coupling.", "Within 0.3 eV of their bottom, the conduction bands have minima at a point near k = (0.22, 0, 0) (2 valleys) and at a point near k = (0.3, 0, 0) (2 valleys, 0.02 eV higher). Here k is in the reciprocal axes of the conventional cell. Near the valence band's top the fit misses one of HSE06's own levels by 40 meV. Valleys with a barrier of under 15 meV between them count as one.", "The undoped crystal's own electrons and holes change the coefficient by 10 μV/K or more up to 10¹⁸ per cm³ at 900 K, and the second set's often at heavier doping and lower temperature too. Those values hang on the gap, and on giving electrons and holes the same relaxation time.", "The undoped values hang on the gap, and the coefficient above all on the assumption that electrons and holes have the same relaxation time. At 600 K they hold only for a perfect crystal, since a real one's defects can outnumber so few carriers. At 600 K the coefficient can be tens of μV/K off, since the sums count no state over 18 kT from the Fermi level. At 300 K the gap is too wide for the sums to give them.", "The values without an axis are for grains of all orientations side by side. It can conduct under 5% as well along a and along c as it does at best, so the coefficient there is of little use, and a few carriers of the other sign can set it."]}, "run_times": {"this_property": ["r²SCAN single point, 2 runs (16 atoms): 16 s (30 k-points) and 33 s (140 k-points) on 4 vCPUs (AMD EPYC).", "r²SCAN single point with band energies, 2 runs (16 atoms, 84 k-points): 15 s (bands at 108 k-points) and 17 s (bands at 38 k-points) on 16 vCPUs (AMD EPYC).", "r²SCAN single point with band energies (16 atoms, 84 k-points, bands at 20 k-points): 33 s on 4 vCPUs (AMD EPYC).", "r²SCAN+SOC single point with band energies, 12 runs (16 atoms, 80 k-points): from 27 s (bands at 8 k-points) to 1.9 min (bands at 57 k-points) on 16 vCPUs (Intel Xeon), summing to 11 min.", "Gaussian-process model of a hybrid's correction to the bands, 3 runs: 3 to 4 s each on 4 vCPUs (AMD EPYC), summing to 10 s.", "HSE06+SOC single point with band energies, 4 runs (16 atoms, 18 k-points, light settings): from 1.8 min (bands at 6 k-points) to 2.4 min (bands at 9 k-points) on 32 vCPUs (Intel Xeon), summing to 8.4 min.", "BoltzTraP2, band interpolation and Boltzmann transport (16 atoms, 13 bands, 506 irreducible k-points): 12 s on 4 vCPUs (AMD EPYC).", "BoltzTraP2, band interpolation and search for valleys (16 atoms, 13 bands, 506 irreducible k-points): 10 s on 4 vCPUs (AMD EPYC).", "Together these used 7.8 vCPU-hours."]}}